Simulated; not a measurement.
{"formula": "LaCoN3", "space_group": "P-1", "property": "band gap and magnetic moments under pressure", "method": {"name": "r²SCAN, from cells of slightly less and more volume with the shape and atoms relaxed, at 0 K", "program": "dft", "known_error": "In our tests of r²SCAN on nine mostly stiff crystals without moments, the gap's dE/d ln V was on average 1.0 eV from the measured one and its dE/dP 7 meV per GPa, though a soft crystal's error per GPa can be many times that, and those tests say nothing of a magnet's slopes."}, "notes": ["The remaining notes are on the crystal's structure and ground state.", "r²SCAN can choose the wrong magnetic order, or give one to a crystal that really has none.", "r²SCAN puts the magnetic metals Cr, Fe and Co too low in energy beside many of their compounds, so this crystal's energy above the hull may be too high."], "caution": "The crystal's structure or ground state is in some doubt; see the notes after the results.", "structure": {"cell": {"a": 4.215, "b": 5.41, "c": 7.011, "alpha": 85.77, "beta": 89.04, "gamma": 75.26}, "sites": [["La", "2i", 0.2048, 0.0866, 0.208], ["Co", "2i", 0.3887, 0.4502, 0.8678], ["N", "2i", 0.1789, 0.2005, 0.5727], ["N", "2i", 0.2523, 0.3267, 0.6866], ["N", "2i", 0.3356, 0.7741, 0.9533]], "relaxed_in": "r²SCAN", "starting_structure": "a calculated one from the Alexandria database"}, "values": {"gap_slope_with_pressure_meV_per_GPa": -30.9, "gap_slope_with_log_volume_eV": 1.9, "least_direct_gap_slope_with_log_volume_eV": 1.05, "log_moment_slope_with_log_volume": 10.5, "hydrostatic_bulk_modulus_GPa": 61.6}, "ground_state": {"method": "r²SCAN", "program": "dft", "energy_above_hull_meV_per_atom": 36, "band_gap_eV": 0.56, "magnetic_order": "antiferromagnetic"}, "notes_on_the_results": {"notes": ["With 2% less and more volume (steps of 0.02 in ln V), and the shape and atoms relaxed, in the same magnetic order, the pressure changes by +1.25 and −1.22 GPa, which is a bulk modulus of 61.6 GPa. Each 1% of volume changes a by 0.42%, b by 0.35% and c by 0.29%, and the angles too.", "The r²SCAN gap changes by −36 meV when squeezed and by +41 meV when stretched, so dE/d ln V is 1.90 eV and dE/dP is −30.9 meV per GPa.", "The least direct gap changes by −21 meV when squeezed and by +21 meV when stretched, so its dE/d ln V is 1.05 eV and its dE/dP is −17.1 meV per GPa.", "The integral of the spin density's size, which is 0.09 μB per atom, changes by −22.68% when squeezed and by +19.32% when stretched, so d ln m/d ln V is 10.50.", "The remaining notes are on the crystal's structure and ground state.", "Where a spin is spread over several atoms, as here, the gap in r²SCAN was typically about half of HSE06's in our tests."]}, "run_times": {"this_property": ["r²SCAN relaxation in a fixed cell, 11 runs (20 atoms, 144 k-points, spin-polarised): from 57 s (4 steps) to 2.5 min (8 steps) on 16 vCPUs (AMD EPYC), summing to 18 min.", "r²SCAN single point with band energies, 3 runs (20 atoms, 144 k-points, spin-polarised): from 34 s (bands at 72 k-points) to 52 s (bands at 87 k-points) on 16 vCPUs (AMD EPYC), summing to 2.1 min.", "Together these used 5.5 vCPU-hours."]}}